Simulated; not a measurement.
{"formula": "Ga4SnS7", "space_group": "Pc", "property": "orbital make-up of the electronic states", "method": {"name": "r²SCAN, with Löwdin's projections of the states", "program": "our DFT code", "known_error": "In our tests on 61 crystals, our DFT code and VASP agreed within 0.05 eV on a centre and 1 point on a share nine times in ten, but another choice of orbitals often changes a share by 10 to 60% of itself, and typically moves a centre by 0.1 eV, or by 0.3 for an early metal's d and 0.7 for a metal's p."}, "notes": ["Our DFT code projects the states on free atoms' orbitals, made orthogonal by Löwdin's method, and our own script averages over energy, so counts and shares are approximate.", "A shell's centre is the mean energy of the middle 80% of its filled states, over all its element's atoms, and its marks are the means around their 10% and 90% points. Its count includes its share of the bonds, so a formally empty shell has one too.", "Energies are from the valence-band top, and states are counted down to −17 eV. A shell may have gaps between its marks, so its centre is a mean and needn't be a level. Weight in a distant band can pull a mark far out, and the centre too.", "The shares of the highest filled and the lowest empty state are means over any states that are degenerate with them. Those within 0.3 eV can differ, since a flatter band nearby can outweigh that state.", "The rest of the states lies in shells that aren't named, such as most elements' outer s, or in no orbital, as between the atoms.", "These states are calculated without spin–orbit coupling, which would split Sn 5p.", "The remaining notes are on the crystal's structure and ground state.", "The gap in r²SCAN is typically 20 to 30% too narrow, by our tests."], "values": {"filled_shells": {"Ga 4s": {"electrons_per_atom": 1.0, "centre_eV": -7.5, "lower_mark_eV": -13.5, "upper_mark_eV": -4.2}, "Ga 4p": {"electrons_per_atom": 1.7, "centre_eV": null, "lower_mark_eV": null, "upper_mark_eV": -1.9}, "Sn 5s": {"electrons_per_atom": 1.9, "centre_eV": -4.72, "lower_mark_eV": -7.4, "upper_mark_eV": -0.4}, "Sn 5p": {"electrons_per_atom": 1.6, "centre_eV": null, "lower_mark_eV": null, "upper_mark_eV": -0.4}, "S 3p": {"electrons_per_atom": 4.6, "centre_eV": -2.44, "lower_mark_eV": -5.7, "upper_mark_eV": -0.6}}, "shares_within_0.3_eV_of_the_valence_band_top_percent": {"S 3p": 75, "Sn 5s": 12, "Sn 5p": 8, "Ga 4p": 2, "the rest": 2}, "shares_within_0.3_eV_of_the_conduction_band_bottom_percent": {"Ga 4s": 34, "S 3p": 22, "Ga 4p": 14, "Sn 5p": 10, "Sn 5s": 1, "the rest": 20}, "shares_of_the_highest_filled_state_percent": {"S 3p": 66, "Sn 5s": 17, "Sn 5p": 12, "Ga 4p": 2, "the rest": 3}, "shares_of_the_lowest_empty_state_percent": {"Ga 4s": 43, "S 3p": 22, "Ga 4p": 11, "Sn 5p": 2, "Sn 5s": 1, "the rest": 20}}, "structure": {"cell": {"a": 7.31, "b": 6.42, "c": 12.515, "beta": 106.36}, "sites": [["Ga", "2a", 0, 0.0605, 0], ["Ga", "2a", 0.2491, 0.4251, 0.508], ["Ga", "2a", 0.3703, 0.2469, 0.2424], ["Ga", "2a", 0.5044, 0.0726, 0.0022], ["Sn", "2a", 0.8489, 0.3677, 0.1984], ["S", "2a", 0.0916, 0.0642, 0.1915], ["S", "2a", 0.2163, 0.2435, 0.9294], ["S", "2a", 0.3629, 0.4198, 0.6924], ["S", "2a", 0.4771, 0.2628, 0.4367], ["S", "2a", 0.6029, 0.0608, 0.1935], ["S", "2a", 0.7325, 0.2586, 0.9565], ["S", "2a", 0.9626, 0.2702, 0.4358]], "relaxed_in": "r²SCAN", "starting_structure": "a measured one from the Crystallography Open Database"}, "ground_state": {"method": "r²SCAN", "program": "our DFT code", "energy_above_hull_meV_per_atom": 0, "magnetic_order": "none"}, "notes_on_the_results": {"notes": ["Part of Ga 4p lies far down, among the s bands, which pull its lower mark down to −13.0 eV, and can pull its centre too, which comes out at −6.08 eV, so neither is given as a value.", "Part of Sn 5p lies far down, among the s bands, which pull its lower mark down to −10.7 eV, and can pull its centre too, which comes out at −2.75 eV, so neither is given as a value."]}, "run_times": {"this_property": ["Our DFT code, r²SCAN single point with density of states (24 atoms, 48 k-points, 360-point k-mesh for the density of states): 1.9 min on 16 vCPUs (AMD EPYC)."]}}